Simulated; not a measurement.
{"formula": "C12H36I4O6S6Zn", "space_group": "R-3", "property": "electric field gradients and quadrupole couplings", "method": {"name": "r²SCAN+rVV10", "program": "dft", "known_error": "In our tests on 74 crystals, 83 quadrupole couplings of various elements lay typically 10% from the measured ones, and within 25% four times in five, though small ones can be far off."}, "notes": ["The gradients are for atoms at rest. Vzz is the tensor's principal value of largest size. A coupling is the size of eQVzz/h, for the isotope's tabulated quadrupole moment Q (Stone, IAEA, INDC(NDS)-0833, 2021). A site's number counts its element's sites in the structure's order.", "Spin–orbit coupling is left out, which can move the gradients at and beside I. In our tests it moved some heavy elements' by next to nothing, and Bi's in Bi₂Se₃ by over half.", "Our tests had no ²H. Where water or a CH₃, NH₃ or NH₄ group turns, a measured coupling is an average, and can be far smaller.", "The remaining notes are on the crystal's structure and ground state.", "In a crystal of molecules, the gap in r²SCAN+rVV10 was typically 35 to 45% narrower than by G₀W₀ in our tests.", "With spin–orbit coupling a gap in r²SCAN+rVV10 is usually too narrow, so it needn't be nearer the real one than the gap without."], "values": {"sites": {"Zn": {"Vzz_1e21_V_per_m2": 0.42, "asymmetry": 0.0, "isotope": "67Zn", "quadrupole_coupling_size_MHz": 1.23, "highest_NQR_line_MHz": 0.368}, "H1": {"Vzz_1e21_V_per_m2": 2.79, "asymmetry": 0.03, "isotope": "2H", "quadrupole_coupling_size_MHz": 0.193, "highest_NQR_line_MHz": 0.146}, "H2": {"Vzz_1e21_V_per_m2": 2.71, "asymmetry": 0.03, "isotope": "2H", "quadrupole_coupling_size_MHz": 0.187, "highest_NQR_line_MHz": 0.142}, "H3": {"Vzz_1e21_V_per_m2": 2.73, "asymmetry": 0.03, "isotope": "2H", "quadrupole_coupling_size_MHz": 0.188, "highest_NQR_line_MHz": 0.143}, "H4": {"Vzz_1e21_V_per_m2": 2.7, "asymmetry": 0.04, "isotope": "2H", "quadrupole_coupling_size_MHz": 0.186, "highest_NQR_line_MHz": 0.142}, "H5": {"Vzz_1e21_V_per_m2": 2.73, "asymmetry": 0.03, "isotope": "2H", "quadrupole_coupling_size_MHz": 0.189, "highest_NQR_line_MHz": 0.143}, "H6": {"Vzz_1e21_V_per_m2": 2.71, "asymmetry": 0.04, "isotope": "2H", "quadrupole_coupling_size_MHz": 0.187, "highest_NQR_line_MHz": 0.142}, "C1": {"Vzz_1e21_V_per_m2": 2.32, "asymmetry": 0.09}, "C2": {"Vzz_1e21_V_per_m2": 2.25, "asymmetry": 0.17}, "O": {"Vzz_1e21_V_per_m2": 16.9, "asymmetry": 0.19, "isotope": "17O", "quadrupole_coupling_size_MHz": 10.4, "highest_NQR_line_MHz": 3.11}, "S": {"Vzz_1e21_V_per_m2": -20.6, "asymmetry": 0.39, "isotope": "33S", "quadrupole_coupling_size_MHz": 34.6, "highest_NQR_line_MHz": 17.7}, "I1": {"Vzz_1e21_V_per_m2": 29.0, "asymmetry": 0.0, "Vzz_axis": "along c (towards a neighbouring I)", "isotope": "127I", "quadrupole_coupling_size_MHz": 482, "highest_NQR_line_MHz": 145}, "I2": {"Vzz_1e21_V_per_m2": 104, "asymmetry": 0.0, "Vzz_axis": "along c (towards a neighbouring I)", "isotope": "127I", "quadrupole_coupling_size_MHz": 1736, "highest_NQR_line_MHz": 521}}}, "structure": {"cell": {"a": 11.649, "c": 19.026}, "sites": [["Zn", "3a", 0, 0, 0], ["H", "18f", 0.0008, 0.3732, 0.2961], ["H", "18f", 0.0158, 0.7353, 0.1685], ["H", "18f", 0.0116, 0.7607, 0.651], ["H", "18f", 0.0136, 0.2486, 0.1949], ["H", "18f", 0.062, 0.613, 0.1898], ["H", "18f", 0.0501, 0.79, 0.3047], ["C", "18f", 0.0112, 0.6585, 0.9859], ["C", "18f", 0.0155, 0.3132, 0.1528], ["O", "18f", 0.0592, 0.1713, 0.0606], ["S", "18f", 0.044, 0.7874, 0.9244], ["I", "6c", 0, 0, 0.2505], ["I", "6c", 0, 0, 0.4234]], "relaxed_in": "r²SCAN+rVV10", "starting_structure": "a measured one from the Crystallography Open Database"}, "ground_state": {"method": "r²SCAN+rVV10", "program": "dft", "energy_above_hull_meV_per_atom": 123, "magnetic_order": "none"}, "notes_on_the_results": {"notes": ["By Löwdin's projections, I1's p orbital along the axis of Vzz holds 1.70 electrons, and the two across it 1.92 each on average; I2's p orbital along the axis of Vzz holds 1.27 electrons, and the two across it 1.96 each on average. These counts move charge from anions to cations, so they compare only between sites with like neighbours, and to about 0.03 electron. In our tests such counts followed large changes of a gradient, but not always those of about 10%.", "The remaining notes are on the crystal's structure and ground state.", "Its volume ends 7% smaller than in the measured structure from which it began. The calculation leaves out thermal and zero-point expansion."]}, "run_times": {"this_property": ["r²SCAN+rVV10 single point with electric field gradients (65 atoms, 4×4×4 k-mesh): 31 s on 16 vCPUs (Intel Xeon).", "r²SCAN+rVV10 single point (65 atoms, 4×4×4 k-mesh): 33 s on 16 vCPUs (Intel Xeon).", "Together these used 17 vCPU-minutes."]}}